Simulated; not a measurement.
{"formula": "C2H7N4NaO2", "space_group": "Pnma", "property": "surface energy and band edges", "of": {"face": "(0 1 1)", "termination": "H, with H3N at 0.32 Å beneath it as cut"}, "method": {"name": "r²SCAN+rVV10 on a slab, with HSE06 for the band edges that are marked so", "program": "dft", "known_error": "In our tests on ten faces, ionisation energies were on average 0.4 eV off in HSE06 and 0.8 in r²SCAN, and up to 1.1 and 1.7 too low (MgO), and seven faces' affinities 0.3 and 0.4 eV off on average, and up to 0.9 and 1.2; the surface energy is untested."}, "notes": ["Layers, chains or molecules can stay where the learned potential left them, with forces under the limit, so the outer atoms' moves are unsure.", "The cut breaks only hydrogen bonds, 8.5 H···N (1.89 to 1.93 Å) per nm², for the two new faces together.", "The slab is bare and stoichiometric. A learned potential (PET-OMat) chose its cut and starting positions, from which r²SCAN+rVV10 relaxed it, with its middle held. A reconstruction may have been missed.", "The remaining notes are on the crystal's structure and ground state.", "The gap in r²SCAN+rVV10 is typically 20 to 30% too narrow, by our tests."], "values": {"surface_energy_J_per_m2": 0.23, "ionisation_energy_eV": 6.4, "electron_affinity_eV": 1.09, "ionisation_energy_hse06_eV": 6.89, "electron_affinity_hse06_eV": 0.54, "gap_at_face_eV": 5.31, "tensile_surface_stress_averaged_over_directions_N_per_m": 0.0, "outer_atoms_move_out_from_slab_middle_A": {"H": -0.04}}, "structure": {"cell": {"a": 6.833, "b": 6.748, "c": 12.01}, "sites": [["Na", "4c", 0.1331, 0.25, 0.2241], ["C", "4c", 0.1182, 0.25, 0.518], ["C", "4c", 0.3339, 0.25, 0.5282], ["O", "8d", 0.1263, 0.5098, 0.7796], ["N", "4c", 0.0169, 0.25, 0.4228], ["N", "4c", 0.3163, 0.25, 0.938], ["N", "4c", 0.3284, 0.25, 0.0469], ["N", "4c", 0.4974, 0.25, 0.8946], ["H", "4c", 0.3751, 0.25, 0.6157], ["H", "8d", 0.0777, 0.0789, 0.7212], ["H", "8d", 0.1028, 0.6197, -0.0115], ["H", "8d", 0.1755, 0.0778, 0.8379]], "relaxed_in": "r²SCAN+rVV10", "starting_structure": "a measured one from the Crystallography Open Database", "slab": {"atoms": 192, "thickness_A": 17.6, "surface_cell": {"a": 6.83, "b": 13.78, "gamma": 90.0}}}, "ground_state": {"method": "r²SCAN+rVV10", "program": "dft", "energy_above_hull_meV_per_atom": 155, "magnetic_order": "none"}, "notes_on_the_results": {"notes": ["The remaining notes are on the crystal's structure and ground state.", "Its volume ends 7% smaller than in the measured structure from which it began. The calculation leaves out thermal and zero-point expansion."]}, "run_times": {"this_property": ["The learned potential PET-OMat, first guess at the structure, which DFT may not use (64 atoms): 9 s on 4 vCPUs (Intel Xeon).", "The learned potential PET-OMat, screening and relaxations of candidate slabs, 5 runs: from 11 s (at most 128 atoms) to 27 min (at most 200 atoms, 7 faces) on 16 vCPUs (Intel Xeon), summing to 62 min.", "r²SCAN+rVV10 relaxation in a fixed cell, 8 runs (cell with vacuum): from 73 s (192 atoms, 6 k-points, 6 steps) to 8.4 min (320 atoms, 4 k-points, 14 steps) on 16 vCPUs, summing to 28 min.", "r²SCAN+rVV10 single point, 15 runs: from 5 s (64 atoms, 30 k-points) to 3.2 min (320 atoms, 6 k-points, cell with vacuum) on 16 vCPUs, summing to 12 min.", "r²SCAN+rVV10 single point with band energies, 5 runs: from 10 s (64 atoms, 18 k-points, bands at 1 k-point) to 5.3 min (320 atoms, 6 k-points, bands at 14 k-points, cell with vacuum) on 16 vCPUs (Intel Xeon), summing to 13 min.", "r²SCAN+rVV10 single point with band energies (64 atoms, 8 k-points, bands at 1 k-point): 16 s on 4 vCPUs (Intel Xeon).", "HSE06 single point with band energies (64 atoms, 8 k-points, bands at 3 k-points): 23 s on 16 vCPUs (Intel Xeon).", "HSE06 single point, 4 runs (2 k-points, cell with vacuum): from 40 s (128 atoms) to 4.4 min (192 atoms) on 16 vCPUs, summing to 9.2 min.", "Together these used 33 vCPU-hours.", "These runs were for 4 cuts of its faces together."]}}